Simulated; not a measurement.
{"formula": "Ca2MgO3", "space_group": "P-3m1", "property": "point defect", "of": {"defect": "interstitial Ca"}, "method": {"name": "r²SCAN supercell at one k-point, searched from several starting structures in PBEsol, corrected for its size, and set against HSE06's band edges", "program": "VASP 6.6.1, with our DFT code for the band edges and the permittivity, and pydefect 0.10.1 for the correction", "known_error": "This sort of defect wasn't checked systematically, but donors' levels deeper than 0.1 eV were 0.4 eV from measured ones on average, and anion vacancies' 0.6 eV; formation energies were 0.5 eV off for Schottky and Frenkel pairs, nearly all in halides, and a like calculation of neutral oxygen vacancies was 0.8 eV off."}, "notes": ["Charges from +2 to −2 were calculated, in a supercell of 54 atoms whose images lie 9.8 Å apart. There, at one mean-value k-point, away from Γ, VASP relaxed eleven defect structures with PBEsol, and then, with r²SCAN, the best at each charge that the defect held. A relaxation stops, often at its first step in the second functional, once it is predicted to gain under 4 meV more in the first or 8 meV in the second, and that gain is counted. One that runs out of steps may have up to 50 meV left. The size correction (after Kumagai and Oba) uses a static permittivity of 13.2 to 13.9 by axis.", "The remaining notes are on the crystal's structure and ground state.", "The gap in r²SCAN is typically 20 to 30% too narrow, by our tests."], "caution": "Some of these results are doubtful; see the notes after them.", "values": {"host_band_gap_eV": 5.73, "stable_charges": [2, 1], "further_charges_may_be_stable": true, "transition_levels": [{"charges": "+2/+1", "above_valence_band_eV": null, "below_conduction_band_eV": null}], "formation_energy_with_fermi_level_at_valence_band_top_eV": {"+2": -1.08, "+1": null}, "formation_energy_with_fermi_level_in_mid_gap_eV": 4.65, "growth_for_these_energies": {"favours_the_defect": "most", "chemical_potentials_from_elements_at_0_K_eV": {"Ca": -0.49}, "in_equilibrium_with": ["the phases into which the crystal would decompose, in its place", "elemental Mg", "solid CaO from the Materials Project", "solid MgO from the Materials Project"]}, "opposite_growth": {"chemical_potentials_from_elements_at_0_K_eV": {"Ca": -5.34}, "in_equilibrium_with": ["the phases into which the crystal would decompose, in its place", "O₂ gas at 1000 K and 1 bar", "solid CaO from the Materials Project"], "adds_to_formation_energy_eV": 4.85}}, "structure": {"cell": {"a": 3.257, "c": 7.999}, "sites": [["Ca", "2d", "1/3", "2/3", 0.323], ["Mg", "1a", 0, 0, 0], ["O", "1b", 0, 0, 0.5], ["O", "2d", "1/3", "2/3", 0.8536]], "relaxed_in": "r²SCAN", "starting_structure": "a calculated one from the Open Quantum Materials Database"}, "ground_state": {"method": "r²SCAN", "program": "our DFT code", "energy_above_hull_meV_per_atom": 80, "magnetic_order": "none"}, "notes_on_the_results": {"notes": ["Aligned by the mean electrostatic potential, HSE06's valence-band top lies 0.76 eV below r²SCAN's, and its conduction-band bottom 0.38 eV above r²SCAN's, whose gap is 4.59 eV with the supercell's settings. Unless it is said below, a deep level stays put while those edges move, so its depth changes by that edge's shift.", "The level (+2/+1) isn't settled: at a charge of +1, the search for a trapped electron found only one that has at most a quarter of its orbital on any one atom, and whose depth this method can't give. Such a carrier can still be a small polaron that one atom shares with its neighbours. By r²SCAN or r²SCAN+rVV10, with the self-interaction taken out, most that we examined had over two thirds of their orbital on seven atoms. It isn't clear whether one of its orbitals shifts with a band edge from r²SCAN to HSE06, which leaves its acceptor level unsettled.", "At a charge of +2, it has 4 O at 2.01 to 2.11 Å. At a charge of 0, with two unpaired electrons and 45% of the atoms' spin on three Ca, it has 4 O at 2.12 to 2.28 Å and 4 Ca at 2.39 to 2.44 Å.", "These energies put the crystal 80 meV per atom above its competing phases of other formulas, so it is taken as level with them, which narrows the chemical potentials' range or fixes them. From its element at 0 K, whatever else that would form, it costs 0.49 eV less.", "These further numbers aren't settled. A state at a charge of −1 isn't counted, since a carrier is too loosely held for this method to be trusted on its energy. A state at a charge of +1 isn't counted, since a carrier might trap itself more deeply. If they are counted, then by r²SCAN's own states, at +2, +1, 0, −1 and −2, (+2/0) lies 0.14 eV below the conduction-band bottom, (0/−1) lies 0.01 eV below the conduction-band bottom and (+2/+1) lies 0.33 eV inside the conduction band. A carrier in a wide orbital is counted from its band edge there, and moves with it from r²SCAN to HSE06. The energy of an electron in a wide orbital depends on the cell. At its one k-point, the perfect crystal's lowest empty level lies 0.23 eV above the conduction-band bottom. At a charge of +1 the search for a trapped electron found one that is bound by 1.34 eV, but only 21% of it lies on its leading atom. The distortion that traps the electron costs 1.36 eV, so that its light would peak at 3.03 eV.", "Whether a charge more negative than +1 is stable isn't known, since that turns on an energy that this method can't give.", "These numbers aren't settled, and are only for information. With the Fermi level at the valence-band top, the formation energy came out at 4.45 eV or less at a charge of +1, 10.10 eV at 0 and 21.92 eV at −2. A bound isn't a run's energy, but that of the next charge with a weakly bound carrier added.", "O₂ is taken as no richer than at 1000 K and 1 bar, and all else is at 0 K. With the Fermi level less than 0.54 eV above the valence-band top its energy is below zero, so it would form until it had pushed the Fermi level back. No growth is in equilibrium with so unstable a crystal. Its own atoms' chemical potentials are on average 0.08 eV higher than those that are used, and one element's may be many times that, which would shift the formation energies, but not the levels.", "Each charge's spin was chosen at a k-point that splits degenerate levels, and in PBEsol unless another came close there, so a higher one may be the true one. Only its likeliest places were calculated, so a lower one may have been missed. Only the nearest neighbours are listed, so longer bonds may be left out. HSE06 often makes so wide a gap too narrow, by a few tenths of an eV or, in the widest, by over 2 eV, so levels may lie further from one edge or both than is given, and one just inside the true gap may be missed. The edges' error also passes into the formation energies of charged states, and of those with a shallow or localised carrier."]}, "run_times": {"this_property": ["Our DFT code, r²SCAN single point (6 atoms, 144 k-points): 2 s on 4 vCPUs (Intel Xeon 6975P-C).", "Our DFT code, HSE06 single point with band energies (6 atoms, 72 k-points, bands at 1 k-point): 7 s on 16 vCPUs (AMD EPYC).", "Our DFT code, r²SCAN single point with band energies (6 atoms, 243 k-points, bands at 4 k-points): 4 s on 4 vCPUs (Intel Xeon 6975P-C).", "Our DFT code, r²SCAN DFPT Γ-point phonons, permittivity and Born charges with their ground state (6 atoms, 144 k-points, further k-points of its own for the field's response): 19 s on 4 vCPUs (AMD EPYC).", "pydefect, finite-size charge corrections, 16 runs: 2 to 3 s each on 4 vCPUs (AMD EPYC), summing to 36 s.", "Its runs, timed or not, include those on the perfect crystal, and any on an element, but not those behind its hull of competing phases."]}}